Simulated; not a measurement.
{"formula": "Ga4GeSb2Te", "space_group": "I-42m", "property": "point defect", "of": {"defect": "Te vacancy"}, "method": {"name": "r²SCAN+rVV10 supercell at one k-point, searched from several starting structures in PBEsol, corrected for its size, and set against HSE06's band edges", "program": "VASP 6.6.1, with our DFT code for the band edges and the permittivity, and pydefect 0.10.1 for the correction", "known_error": "Seven anion vacancies' levels were 0.6 eV from measured ones on average; formation energies were 0.5 eV off for Schottky and Frenkel pairs, nearly all in halides, and a like calculation of neutral oxygen vacancies was 0.8 eV off."}, "notes": ["Charges from +2 to −4 were calculated, in a supercell of 48 atoms whose images lie 11.3 Å apart. There, at one mean-value k-point, away from Γ, VASP relaxed 24 defect structures with PBEsol, and then, with r²SCAN+rVV10, the best at each charge that the defect held. A relaxation stops, often at its first step in the second functional, once it is predicted to gain under 4 meV more in the first or 8 meV in the second, and that gain is counted. One that runs out of steps may have up to 50 meV left. The size correction (after Kumagai and Oba) uses a static permittivity of 16.1 to 16.5 by axis.", "The remaining notes are on the crystal's structure and ground state.", "The ground state's two gaps alone don't show whether spin–orbit coupling has inverted the bands.", "Without spin–orbit coupling, a narrow gap in r²SCAN+rVV10 of a compound of Sb, Te, Hg or Tl can be too wide as well as too narrow.", "With spin–orbit coupling a gap in r²SCAN+rVV10 is usually too narrow, unless the bands are inverted, so it needn't be nearer the real one than the gap without."], "caution": "Some of these results are doubtful; see the notes after them.", "values": {"host_band_gap_eV": 0.91, "stable_charges": [2, 0], "further_charges_may_be_stable": true, "transition_levels": [{"charges": "+2/0", "above_valence_band_eV": 0.07, "below_conduction_band_eV": 0.84}], "formation_energy_with_fermi_level_at_valence_band_top_eV": {"+2": 2.33, "+1": 2.51, "0": 2.47}, "formation_energy_with_fermi_level_in_mid_gap_eV": 2.47, "growth_for_these_energies": {"favours_the_defect": "most", "chemical_potentials_from_elements_at_0_K_eV": {"Te": -0.9}, "in_equilibrium_with": ["the phases into which the crystal would decompose, in its place", "elemental Ga", "elemental Ge", "solid Ga₂GeTe from Alexandria"]}, "opposite_growth": {"chemical_potentials_from_elements_at_0_K_eV": {"Te": -0.77}, "in_equilibrium_with": ["the phases into which the crystal would decompose, in its place", "solid Ga₂GeTe from Alexandria", "solid GaTe from the Materials Project", "solid GaGeTe from the Materials Project"], "adds_to_formation_energy_eV": 0.12}}, "structure": {"cell": {"a": 6.022, "c": 12.047}, "sites": [["Ga", "8i", 0.228, 0.228, 0.1223], ["Ge", "2a", 0, 0, 0], ["Sb", "4d", 0, 0.5, 0.25], ["Te", "2b", 0, 0, 0.5]], "relaxed_in": "r²SCAN+rVV10", "starting_structure": "a calculated one, made by putting other elements into a structure from the Materials Project or the Crystallography Open Database and relaxing it with the learned potential PET-OMat"}, "ground_state": {"method": "r²SCAN+rVV10", "program": "our DFT code", "energy_above_hull_meV_per_atom": 5, "magnetic_order": "none"}, "notes_on_the_results": {"notes": ["Aligned by the mean electrostatic potential, HSE06's valence-band top lies 0.13 eV below r²SCAN+rVV10's, and its conduction-band bottom 0.23 eV above r²SCAN+rVV10's, whose gap is 0.55 eV with the supercell's settings. These values leave out spin–orbit coupling, which narrows the ground state's gap by 0.19 eV. Unless it is said below, a deep level stays put while those edges move, so its depth changes by that edge's shift.", "The level (+2/0) takes more than one electron at once (negative U), and there the charge +1 lies 0.11 eV higher.", "At a charge of +2, its 4 nearest Ga (at first 2.75 Å away) move about 0.4 Å outwards. At a charge of 0, its 4 nearest Ga (at first 2.75 Å away) move by up to 0.4 Å outwards and 0.7 Å inwards. At a charge of −3, with one unpaired electron and 31% of the atoms' spin on one Ge, one Ga atom nearby moves 3.1 Å, into the empty site, and then has 3 Ga at 2.44 to 2.47 Å. At a charge of −4, one Ga atom nearby moves 3.1 Å, into the empty site, and then has 3 Ga at 2.43 to 2.46 Å.", "At a charge of −2 it or the atoms near it can rearrange, but the best such structure that was found misses being stable by 0.05 eV where it comes nearest: one Ga atom nearby moves 1.8 Å towards the site, and then has 2 Ga at 2.59 Å and 1 Ge at 2.62 Å.", "These energies put the crystal 5 meV per atom above its competing phases of other formulas, which is within the functional's error, so it is taken as level with them, which narrows the chemical potentials' range or fixes them.", "The following capture's numbers are only for information, and aren't settled, since the energy of one of its two charges isn't. At a charge of −3 the defect can capture a hole from the valence-band top, which frees 0.54 eV. The atoms then rearrange, by 15.6 amu^½ Å in mass-weighted distance, and give 0.02 eV to phonons, so the emission peaks at 0.52 eV. An atom moves by 1.5 Å or more, so that distance is too long if a like site lies nearer. They relax too little within the cell for the phonons' energy to be told from noise, but by a classical estimate the band is 0.07 eV wide at half its height at 300 K. The two states' parabolas cross 3.5 eV up, which is the classical barrier to capture without light. Any error in HSE06's gap passes into these energies. This capture is at the level (−2/−3), 0.54 eV above the valence-band top and 0.37 eV below the conduction-band bottom. That isn't among the levels above, since the state at a charge of −2 misses being stable by 0.05 eV where it comes nearest. In that state, one Ga atom nearby moves 1.8 Å towards the site, and then has 2 Ga at 2.59 Å and 1 Ge at 2.62 Å.", "That near the valence-band top, and at so high a charge, (+2/0) may not lie in the gap at all, given the error of the correction for the cell's size. At a charge of −3 or −4 the defect has more electrons than its kind usually holds. The extra electrons may be trapped on the host's atoms beside it, and no run shows whether they would be lower if trapped far away.", "A charge more negative than −2 would be unusual for this defect, and isn't counted. With the Fermi level at the conduction-band bottom, Sb on Te's site and a distant vacancy of Sb together cost 0.6 eV less, so there this vacancy may turn into such a pair. Whether a charge more negative than 0 is stable isn't known, since that turns on an energy that this method can't give.", "These numbers aren't settled, and are only for information. With the Fermi level at the valence-band top, the formation energy came out at 3.25 eV at a charge of −1, 3.69 eV at −2, 4.23 eV at −3 and 5.10 eV at −4. Counted from the valence-band top, the runs put the level (0/−3) at 0.59 eV and the level (−3/−4) at 0.87 eV.", "The level (+2/0) lies inside r²SCAN's own valence band, and would leave the gap if it moved with that edge to HSE06's. At a charge of −3 and −4 it has in effect become Ga on Te's site beside a vacancy of Ga. No barrier to that change was calculated, so a plain vacancy may persist, with other levels. Only the nearest neighbours are listed, so longer bonds may be left out."]}, "run_times": {"this_property": ["Our DFT code, r²SCAN single point, 2 runs (8 atoms): 8 s (75 k-points) and 9 s (200 k-points) on 4 vCPUs (Intel Xeon).", "Our DFT code, r²SCAN single point with band energies, 3 runs (8 atoms, 5×5×5 k-mesh): from 9 s (bands at 4 k-points) to 20 s (bands at 70 k-points) on 4 vCPUs (Intel Xeon), summing to 39 s.", "Our DFT code, HSE06 single point with band energies (8 atoms, 75 k-points, bands at 1 k-point): 53 s on 16 vCPUs (AMD EPYC).", "Our DFT code, r²SCAN DFPT Γ-point phonons, permittivity and Born charges with their ground state (8 atoms, 200 k-points, further k-points of its own for the field's response): 2.4 min on 16 vCPUs (Intel Xeon).", "pydefect, finite-size charge corrections, 28 runs: 2 to 3 s each on 4 vCPUs, summing to 63 s.", "Its runs, timed or not, include those on the perfect crystal, and any on an element, but not those behind its hull of competing phases."]}}